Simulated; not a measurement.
{"formula": "BiZnInS4", "space_group": "Imma", "property": "band gap under pressure", "method": {"name": "r²SCAN, from cells of slightly less and more volume with the shape and atoms relaxed, at 0 K", "program": "dft", "known_error": "In our tests of r²SCAN on nine mostly stiff crystals without moments, the gap's dE/d ln V was on average 1.0 eV from the measured one and its dE/dP 7 meV per GPa, though a soft crystal's error per GPa can be many times that."}, "notes": ["The slopes leave out spin–orbit coupling, which can change them."], "caution": "The crystal's structure or ground state is in some doubt; see the notes after the results.", "structure": {"cell": {"a": 7.667, "b": 7.771, "c": 10.941}, "sites": [["Bi", "4c", 0.25, 0.25, 0.25], ["Zn", "4e", 0, 0.25, 0.6277], ["In", "4a", 0, 0, 0], ["S", "8h", 0, 0.0084, 0.7586], ["S", "8i", 0.2382, 0.25, 0.9949]], "relaxed_in": "r²SCAN", "starting_structure": "a calculated one from the Alexandria database"}, "values": {"gap_slope_with_pressure_meV_per_GPa": 18.3, "gap_slope_with_log_volume_eV": -1.29, "least_direct_gap_slope_with_log_volume_eV": -3.3, "hydrostatic_bulk_modulus_GPa": 70.3}, "ground_state": {"method": "r²SCAN", "program": "dft", "energy_above_hull_meV_per_atom": 71, "band_gap_eV": 0.82, "band_gap_with_spin_orbit_eV": 0.79, "magnetic_order": "none"}, "notes_on_the_results": {"notes": ["With 2% less and more volume (steps of 0.02 in ln V), and the shape and atoms relaxed, the pressure changes by +1.47 and −1.34 GPa, which is a bulk modulus of 70.3 GPa. Each 1% of volume changes a by 0.37%, b by 0.29% and c by 0.34%.", "The r²SCAN gap changes by +27 meV when squeezed and by −25 meV when stretched, so dE/d ln V is −1.29 eV and dE/dP is 18.3 meV per GPa.", "The least direct gap changes by +67 meV when squeezed and by −65 meV when stretched, so its dE/d ln V is −3.30 eV and its dE/dP is 46.9 meV per GPa.", "The remaining notes are on the crystal's structure and ground state.", "Spin–orbit coupling narrows the gap in r²SCAN little, if at all. In our tests on such compounds of Pb, Bi or Po, that gap was typically 20 to 30% narrower than HSE06's, which may itself be too wide."]}, "run_times": {"this_property": ["r²SCAN relaxation in a fixed cell, 8 runs (14 atoms, 5×5×5 k-mesh): from 9 s (2 steps) to 19 s (4 steps) on 16 vCPUs (AMD EPYC), summing to 97 s.", "r²SCAN single point with band energies, 3 runs (14 atoms, 72 k-points, bands at 38 k-points): 7 to 10 s each on 16 vCPUs, summing to 25 s.", "Together these used 33 vCPU-minutes."]}}